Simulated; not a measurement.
{"formula": "CaMgNi4", "space_group": "F-43m", "property": "relaxed structure and formation energy", "method": {"name": "r²SCAN", "program": "dft", "known_error": "On magnetic metals in our tests, it missed measured formation enthalpies by 0.08 eV per atom and volumes by 2% on average."}, "notes": ["A learned potential took the relaxation's first steps, and DFT finished it. No distortion of lower symmetry was looked for, except any that an order of spins or orbitals brings, so the crystal may be unstable against one.", "The hull is built from a list of measured and predicted phases of these elements, in the same method. Most of those were relaxed by a learned potential and then loosely by DFT, which in a few left the potential's cell as it was.", "In our tests the cohesive energies of 22 transition metals missed by 0.4 eV per atom on average, and a compound carries its elements' errors in proportion.", "The states at the Fermi level are averaged over about 0.1 eV.", "The formation energy is relative to fcc Ca, hcp Mg and ferromagnetic fcc Ni.", "Our list of phases has no other structure of this formula, so none was compared."], "caution": "Some of these results are doubtful; see the notes after them.", "structure": {"cell": {"a": 6.946}, "sites": [["Ca", "4a", 0, 0, 0], ["Mg", "4c", 0.25, 0.25, 0.25], ["Ni", "16e", 0.6242, 0.6242, 0.6242]], "relaxed_in": "r²SCAN", "before_relaxation": {"source": "a calculated one from the Materials Project", "space_group": "F-43m", "cell": {"a": 6.944}, "sites": [["Ca", "4a", 0, 0, 0], ["Mg", "4c", 0.25, 0.25, 0.25], ["Ni", "16e", 0.6241, 0.6241, 0.6241]]}}, "values": {"formation_energy_eV_per_atom": -0.137, "energy_above_hull_meV_per_atom": 7, "cohesive_energy_eV_per_atom": 3.87, "band_gap_eV": 0.0, "states_at_fermi_level_per_eV_per_atom": 0.71, "unenhanced_sommerfeld_coefficient_mJ_per_K2_per_mol_of_atoms": 1.68, "density_g_per_cm3": 5.93, "volume_Å3_per_atom": 13.96, "magnetic_order": "ferromagnetic", "kind_of_order_is_decided_in_this_method": true, "net_moment_μB_per_formula_unit": 1.38, "dimensions_of_bonding": 3, "is_polar": false, "nearest_neighbours_Å": {"Ni–Ni": 2.44, "Ca–Ni": 2.88, "Mg–Ni": 2.88}, "neighbours": {"Ca": "12 Ni at 2.88 Å and 4 Mg at 3.01 Å", "Mg": "12 Ni at 2.88 Å and 4 Ca at 3.01 Å", "Ni": "6 Ni (3 at 2.44 and 3 at 2.47 Å), 3 Mg at 2.88 Å and 3 Ca at 2.88 Å [icosahedron]"}, "lowest_mixture_of_other_formulas": [{"formula": "CaNi2", "space_group": "Fd-3m", "share_of_atoms": 0.5, "formation_energy_eV_per_atom": -0.121, "structure_is_from": "the Materials Project"}, {"formula": "MgNi2", "space_group": "P6_3/mmc", "share_of_atoms": 0.5, "formation_energy_eV_per_atom": -0.167, "structure_is_from": "the Materials Project"}], "energy_above_that_mixture_meV_per_atom": 7}, "notes_on_the_results": {"notes": ["The relaxed crystal is itself among the listed phases, one from the Materials Project, and the Materials Project or the COD lists a sample in its space group.", "DFT often gives a metal weak moments that the real one lacks, so this one's may not be real."]}, "run_times": {"relaxation_and_ground_state": ["r²SCAN single point, 9 runs: from 4 s (6 atoms, 8×8×8 k-mesh, light settings) to 61 s (6 atoms, 8×8×8 k-mesh, spin-polarised, light settings) on 4 vCPUs (AMD EPYC), summing to 4.0 min.", "r²SCAN single point (12 atoms, 256 k-points, spin-polarised, light settings): 17 s on 16 vCPUs (AMD EPYC).", "r²SCAN relaxation (6 atoms, 432 k-points, spin-polarised, 4 steps): 24 s on 4 vCPUs (AMD EPYC).", "r²SCAN single point with band energies (6 atoms, 1,024 k-points, bands at 108 k-points, spin-polarised): 25 s on 4 vCPUs (AMD EPYC).", "Together these used 24 vCPU-minutes."]}}